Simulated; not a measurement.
{"formula": "RbNiThS3", "space_group": "Cmcm", "property": "refractive index and optical absorption", "method": {"name": "r²SCAN+rVV10 by independent particles, moved to HSE06's gap, without excitons, local fields, phonons or spin–orbit coupling", "program": "dft", "known_error": "We have no test on magnets, and in our tests on 54 other crystals with direct gaps over 1.2 eV, it missed the refractive index measured below the gap by 3% on average."}, "notes": ["HSE06 can open a false gap in a magnetic chalcogenide, pnictide or intermetallic compound of V, Cr, Fe, Co or Ni that is really a metal, or make a real gap far too wide: in one of our tests three times the measured one.", "The onsets share the error of HSE06's gap. In our tests on 44 magnetic insulators of 3d metals, HSE06 missed the measured gap, mostly an edge of absorption, by 0.7 eV on average, and was usually too wide.", "The remaining notes are on the crystal's structure and ground state.", "r²SCAN's large moments can open a gap in a chalcogenide or pnictide of Fe, Co or Ni that is really a metal, as FeSe is, though a real gap may also be over twice as wide.", "r²SCAN+rVV10 can choose the wrong magnetic order, or give one to a crystal that really has none."], "caution": "Some of these results are doubtful; see the notes after them.", "structure": {"cell": {"a": 4.088, "b": 13.955, "c": 10.697}, "sites": [["Rb", "4c", 0, 0.2606, 0.25], ["Ni", "4c", 0, 0.5356, 0.25], ["Th", "4a", 0, 0, 0], ["S", "4c", 0, 0.9509, 0.25], ["S", "8f", 0, 0.3751, 0.5684]], "relaxed_in": "r²SCAN+rVV10", "starting_structure": "a calculated one from the Open Quantum Materials Database"}, "values": {"refractive_index_at_long_wavelengths": 2.28, "electronic_permittivity": 5.18, "refractive_index_at_589_nm": 2.42, "refractive_index_at_589_nm_by_polarisation": {"along a": 2.51, "along b": 2.21, "along c": 2.52}, "birefringence_at_long_wavelengths": 0.264, "birefringence_at_589_nm": 0.316, "abbe_number": null, "onset_of_direct_absorption_at_1_per_μm_eV": 2.39, "onset_above_band_gap_eV": 0.1, "onset_of_direct_absorption_at_10_per_μm_eV": 3.64, "direct_absorption_at_589_nm_per_μm": 0, "efficiency_of_an_ideal_solar_cell_0.5_μm_thick_by_direct_absorption_percent": 12.4}, "ground_state": {"method": "r²SCAN+rVV10", "program": "dft", "energy_above_hull_meV_per_atom": 30, "magnetic_order": "antiferromagnetic"}, "notes_on_the_results": {"notes": ["Every transition is moved up by 1.53 eV, which makes the least direct gap 2.30 eV, as in HSE06. That is also its band gap, to within 0.02 eV.", "The transition across r²SCAN+rVV10's least direct gap is forbidden or nearly so: its Kane energy 2|p|²/m is under 0.01 eV. The first transition at that point whose mean Kane energy is 1 eV or more lies 1.64 eV higher.", "The polarisations' onsets lie close together: their spread, from where one reaches 1 per μm to where all do, is 0.02 eV.", "Up to 9 eV, the mean ε₂, smoothed by 0.1 eV, has 6 peaks, of which the lowest in energy and the most prominent are 0.77 at 2.5 eV, 4.4 at 4.3 eV, 6.2 at 5.6 eV and 5.9 at 7.4 eV.", "The mean index rises by 0.0340 from 656 to 486 nm, for an Abbe number of 41.8, which doesn't count, since the crystal absorbs at or near those wavelengths.", "Sunlight (AM1.5G) offers 9.1 mA/cm² above the band gap of 2.29 eV, of which a film 500 nm thick on a mirror, with no reflection at its front, absorbs 6.8. With only the radiative loss of a perfect absorber with that gap, a film's efficiency would be 12.4%. That is as uncertain as the absorption near the edge.", "The shift exceeds the gap that it corrects, so the strength of the absorption near the edge is uncertain. Where that absorption is strong, the index is uncertain too, even at long wavelengths. In a magnet one shift for all transitions is crude, and those within an ion's own shell, which colour many such crystals, are missing."]}, "run_times": {"this_property": ["HSE06 single point with band energies (24 atoms, 12 k-points, bands at 8 k-points, spin-polarised): 93 s on 32 vCPUs (Intel Xeon).", "r²SCAN+rVV10 single point with independent-particle optics (24 atoms, 72 k-points, 293 bands, k·p interpolation between the k-points, spin-polarised): 9.5 min on 16 vCPUs (Intel Xeon).", "r²SCAN+rVV10 single point with independent-particle optics (24 atoms, 72 k-points, 1 k-point for the optics, 104 empty bands, spin-polarised): 96 s on 16 vCPUs (Intel Xeon).", "Together these used 3.8 vCPU-hours."]}}